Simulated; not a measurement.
{"material": "amorphous Si₀.₆Sn₀.₄O₂ on GaN", "family": "amorphous insulators on GaN and silicon carbide", "design": {"channel": "GaN", "host": "Si", "guest": "Sn", "share": 0.4, "nitrogen": 0}, "what": "one periodic stack of amorphous Si₀.₆Sn₀.₄O₂ and GaN(0001), with two interfaces", "formula": "Ga120Sn16H18N120O89Si24", "method": "Quenched from the melt with the learned potential PET-MAD, and partly relaxed in r²SCAN with the channel's inner planes held. The barriers use this stack's line-up, HSE06 edges for the channel, and dielectric-dependent PBE0 edges for the vibrating glass. The channel is two mirrored halves, whose backs are capped with hydrogen and face each other across a gap.", "check_against_measurements": {"summary": "Barriers for holes were compared with 18 photoemission values from three groups, mostly of simple oxides on GaN. A change of insulator within one group's values was 0.63 eV off, against 1.03 eV for predicting no change, but among the metal oxides alone it was hardly better than predicting no change. Barriers for electrons failed the same check (1.6 eV off, no better than no change), and oxynitrides, the interface's own dipole and the other properties are unchecked.", "properties": {"barrier for holes": {"bar": "missed, with an error in a change of 0.63 eV, where 0.5 was allowed and predicting no change gives 1.03", "least_change_taken_as_resolved": "0.65 eV"}}, "failed": {"barrier for electrons": "an error in a change of 1.63 eV, against a bar of 0.50 and 1.60 for predicting no change"}}, "known_limit": "Against 12 measured cases on GaN and SiC, ten of this method's conduction edges were within about 0.8 eV, as often high as low. MgO's was about 3 eV too low, and that of an oxide of Al and Ti 1.5 eV too high. So a change in the barrier for electrons between insulators was no better than predicting none.", "caveats": ["By our own rule, a cell is partly crystallised if its cations' strongest Bragg peak is over half a perfect crystal's. Glassy ones have 0.15 to 0.4 of it, and some lie between.", "The hybrid's gaps of these glasses can miss those of real films by about 2 eV either way. Silica's is 9.9 eV against a measured 8.9 (Afanas'ev and Stesmans, 2000), and MgO's barriers on GaN are 2.3 eV for holes and 0.1 for electrons, against a measured 1.2 and 2.8 (Supardan and colleagues, 2019)."], "against_photoemission": "This very pair wasn't compared. In the check's SiO₂ on GaN, the barrier for holes is within 0.1 eV of the median of 2 series of measurements (whose values span 1.2 eV). This design may miss by another amount.", "quench_ps": 13.8, "partly_crystallised": false, "strongest_bragg_peak_of_the_cations": 0.18, "barriers_ev": {"electrons": 0.818, "holes": 2.088}, "r2scan_gap_at_one_k_point_ev": 2.212, "largest_force_left_ev_angstrom": 0.063, "structure_from_learned_potential": {"lattice_angstrom": [[9.567, 5.524, 0.0], [-9.567, 5.524, 0.0], [0.0, 0.0, 47.611]], "sites_fractional": [["Ga", 0.0027, 0.4995, 0.5888], ["Ga", 0.1655, 0.8317, 0.5893], ["Ga", 0.9991, 0.0013, 0.5894], ["Ga", 0.1659, 0.3324, 0.5879], ["Ga", 0.3334, 0.6736, 0.5904], ["Ga", 0.3329, 0.1639, 0.587], ["Ga", 0.5007, 0.5002, 0.5875], ["Ga", 0.6669, 0.8354, 0.5898], ["Ga", 0.5042, 0.0048, 0.5898], ["Ga", 0.6653, 0.3365, 0.5889], ["Ga", 0.8313, 0.6692, 0.5912], ["Ga", 0.8328, 0.1678, 0.589], ["N", 0.1673, 0.6669, 0.5752], ["N", 0.3342, 0.9975, 0.5759], ["N", 0.1647, 0.1651, 0.5747], ["N", 0.3321, 0.5041, 0.577], ["N", 0.5008, 0.8359, 0.5761], ["N", 0.5002, 0.3336, 0.5743], ["N", 0.665, 0.668, 0.5756], ["N", 0.8326, 0.0014, 0.5757], ["N", 0.6691, 0.1718, 0.5757], ["N", 0.8355, 0.5035, 0.5771], ["N", 0.9991, 0.8343, 0.5767], ["N", 0.0, 0.3308, 0.575], ["Ga", 0.1672, 0.6667, 0.5348], ["Ga", 0.3336, 0.999, 0.5349], ["Ga", 0.1658, 0.1659, 0.5343], ["Ga", 0.3331, 0.5012, 0.5351], ["Ga", 0.5003, 0.8336, 0.5352], ["Ga", 0.5004, 0.3333, 0.5341], ["Ga", 0.667, 0.6674, 0.5349], ["Ga", 0.8332, 0.0002, 0.5349], ["Ga", 0.667, 0.1673, 0.5348], ["Ga", 0.8338, 0.5009, 0.5355], ["Ga", 0.9997, 0.8333, 0.5354], ["Ga", 0.9998, 0.3327, 0.5345], ["N", 0.0, 0.5, 0.5213], ["N", 0.1667, 0.8333, 0.5213], ["N", 0.0, 0.0, 0.5213], ["N", 0.1667, 0.3333, 0.5213], ["N", 0.3333, 0.6667, 0.5213], ["N", 0.3333, 0.1667, 0.5213], ["N", 0.5, 0.5, 0.5213], ["N", 0.6667, 0.8333, 0.5213], ["N", 0.5, 0.0, 0.5213], ["N", 0.6667, 0.3333, 0.5213], ["N", 0.8333, 0.6667, 0.5213], ["N", 0.8333, 0.1667, 0.5213], ["Ga", 0.0, 0.5, 0.4802], ["Ga", 0.1667, 0.8333, 0.4802], ["Ga", 0.0, 0.0, 0.4802], ["Ga", 0.1667, 0.3333, 0.4802], ["Ga", 0.3333, 0.6667, 0.4802], ["Ga", 0.3333, 0.1667, 0.4802], ["Ga", 0.5, 0.5, 0.4802], ["Ga", 0.6667, 0.8333, 0.4802], ["Ga", 0.5, 0.0, 0.4802], ["Ga", 0.6667, 0.3333, 0.4802], ["Ga", 0.8333, 0.6667, 0.4802], ["Ga", 0.8333, 0.1667, 0.4802], ["N", 0.1667, 0.6667, 0.4668], ["N", 0.3333, 1.0, 0.4668], ["N", 0.1667, 0.1667, 0.4668], ["N", 0.3333, 0.5, 0.4668], ["N", 0.5, 0.8333, 0.4668], ["N", 0.5, 0.3333, 0.4668], ["N", 0.6667, 0.6667, 0.4668], ["N", 0.8333, 1.0, 0.4668], ["N", 0.6667, 0.1667, 0.4668], ["N", 0.8333, 0.5, 0.4668], ["N", 0.0, 0.8333, 0.4668], ["N", 1.0, 0.3333, 0.4668], ["Ga", 0.1667, 0.6667, 0.4257], ["Ga", 0.3333, 1.0, 0.4257], ["Ga", 0.1667, 0.1667, 0.4257], ["Ga", 0.3333, 0.5, 0.4257], ["Ga", 0.5, 0.8333, 0.4257], ["Ga", 0.5, 0.3333, 0.4257], ["Ga", 0.6667, 0.6667, 0.4257], ["Ga", 0.8333, 1.0, 0.4257], ["Ga", 0.6667, 0.1667, 0.4257], ["Ga", 0.8333, 0.5, 0.4257], ["Ga", 0.0, 0.8333, 0.4257], ["Ga", 1.0, 0.3333, 0.4257], ["N", 0.0, 0.5, 0.4122], ["N", 0.1667, 0.8333, 0.4122], ["N", 0.0, 0.0, 0.4122], ["N", 0.1667, 0.3333, 0.4122], ["N", 0.3333, 0.6667, 0.4122], ["N", 0.3333, 0.1667, 0.4122], ["N", 0.5, 0.5, 0.4122], ["N", 0.6667, 0.8333, 0.4122], ["N", 0.5, 0.0, 0.4122], ["N", 0.6667, 0.3333, 0.4122], ["N", 0.8333, 0.6667, 0.4122], ["N", 0.8333, 0.1667, 0.4122], ["Ga", 0.0, 0.5, 0.3711], ["Ga", 0.1667, 0.8333, 0.3711], ["Ga", 0.0, 0.0, 0.3711], ["Ga", 0.1667, 0.3333, 0.3711], ["Ga", 0.3333, 0.6667, 0.3711], ["Ga", 0.3333, 0.1667, 0.3711], ["Ga", 0.5, 0.5, 0.3711], ["Ga", 0.6667, 0.8333, 0.3711], ["Ga", 0.5, 0.0, 0.3711], ["Ga", 0.6667, 0.3333, 0.3711], ["Ga", 0.8333, 0.6667, 0.3711], ["Ga", 0.8333, 0.1667, 0.3711], ["N", 0.1667, 0.6667, 0.3577], ["N", 0.3333, 1.0, 0.3577], ["N", 0.1667, 0.1667, 0.3577], ["N", 0.3333, 0.5, 0.3577], ["N", 0.5, 0.8333, 0.3577], ["N", 0.5, 0.3333, 0.3577], ["N", 0.6667, 0.6667, 0.3577], ["N", 0.8333, 1.0, 0.3577], ["N", 0.6667, 0.1667, 0.3577], ["N", 0.8333, 0.5, 0.3577], ["N", 0.0, 0.8333, 0.3577], ["N", 1.0, 0.3333, 0.3577], ["H", 0.3333, 1.0, 0.3362], ["H", 0.1667, 0.1667, 0.3362], ["H", 0.3333, 0.5, 0.3362], ["H", 0.5, 0.8333, 0.3362], ["H", 0.6667, 0.6667, 0.3362], ["H", 0.6667, 0.1667, 0.3362], ["H", 0.8333, 0.5, 0.3362], ["H", 0.0, 0.8333, 0.3362], ["H", 1.0, 0.3333, 0.3362], ["Ga", 0.0036, 0.5024, 0.9963], ["Ga", 0.1626, 0.8349, 0.0006], ["Ga", 0.0005, 0.0023, 0.9987], ["Ga", 0.1682, 0.334, 0.0008], ["Ga", 0.3369, 0.6666, 0.0006], ["Ga", 0.3436, 0.1646, 0.0014], ["Ga", 0.4964, 0.4915, 0.0006], ["Ga", 0.6667, 0.833, 0.9999], ["Ga", 0.4979, 0.9928, 0.0004], ["Ga", 0.6805, 0.3314, 0.9996], ["Ga", 0.8306, 0.668, 0.9993], ["Ga", 0.8354, 0.1624, 0.0034], ["N", 0.1696, 0.6693, 0.0126], ["N", 0.3342, 0.9973, 0.0145], ["N", 0.1748, 0.1682, 0.0123], ["N", 0.335, 0.5004, 0.0145], ["N", 0.4991, 0.8298, 0.0141], ["N", 0.5114, 0.3319, 0.0137], ["N", 0.661, 0.6626, 0.0129], ["N", 0.8319, 0.996, 0.0149], ["N", 0.6655, 0.1585, 0.0139], ["N", 0.8406, 0.5051, 0.0124], ["N", 0.9938, 0.8342, 0.014], ["N", 0.9978, 0.3337, 0.0132], ["Ga", 0.1669, 0.6669, 0.0539], ["Ga", 0.3333, 0.9995, 0.0549], ["Ga", 0.1675, 0.1665, 0.054], ["Ga", 0.334, 0.5006, 0.0549], ["Ga", 0.4998, 0.8327, 0.0547], ["Ga", 0.502, 0.3335, 0.0546], ["Ga", 0.6661, 0.6663, 0.054], ["Ga", 0.8331, 0.9988, 0.0552], ["Ga", 0.6658, 0.1655, 0.0548], ["Ga", 0.8352, 0.5015, 0.0537], ["Ga", 0.9986, 0.8335, 0.0544], ["Ga", 0.9999, 0.3346, 0.0544], ["N", 0.0, 0.5, 0.068], ["N", 0.1667, 0.8333, 0.068], ["N", 0.0, 0.0, 0.068], ["N", 0.1667, 0.3333, 0.068], ["N", 0.3333, 0.6667, 0.068], ["N", 0.3333, 0.1667, 0.068], ["N", 0.5, 0.5, 0.068], ["N", 0.6667, 0.8333, 0.068], ["N", 0.5, 0.0, 0.068], ["N", 0.6667, 0.3333, 0.068], ["N", 0.8333, 0.6667, 0.068], ["N", 0.8333, 0.1667, 0.068], ["Ga", 0.0, 0.5, 0.1091], ["Ga", 0.1667, 0.8333, 0.1091], ["Ga", 0.0, 0.0, 0.1091], ["Ga", 0.1667, 0.3333, 0.1091], ["Ga", 0.3333, 0.6667, 0.1091], ["Ga", 0.3333, 0.1667, 0.1091], ["Ga", 0.5, 0.5, 0.1091], ["Ga", 0.6667, 0.8333, 0.1091], ["Ga", 0.5, 0.0, 0.1091], ["Ga", 0.6667, 0.3333, 0.1091], ["Ga", 0.8333, 0.6667, 0.1091], ["Ga", 0.8333, 0.1667, 0.1091], ["N", 0.1667, 0.6667, 0.1225], ["N", 0.3333, 1.0, 0.1225], ["N", 0.1667, 0.1667, 0.1225], ["N", 0.3333, 0.5, 0.1225], ["N", 0.5, 0.8333, 0.1225], ["N", 0.5, 0.3333, 0.1225], ["N", 0.6667, 0.6667, 0.1225], ["N", 0.8333, 1.0, 0.1225], ["N", 0.6667, 0.1667, 0.1225], ["N", 0.8333, 0.5, 0.1225], ["N", 0.0, 0.8333, 0.1225], ["N", 1.0, 0.3333, 0.1225], ["Ga", 0.1667, 0.6667, 0.1636], ["Ga", 0.3333, 1.0, 0.1636], ["Ga", 0.1667, 0.1667, 0.1636], ["Ga", 0.3333, 0.5, 0.1636], ["Ga", 0.5, 0.8333, 0.1636], ["Ga", 0.5, 0.3333, 0.1636], ["Ga", 0.6667, 0.6667, 0.1636], ["Ga", 0.8333, 1.0, 0.1636], ["Ga", 0.6667, 0.1667, 0.1636], ["Ga", 0.8333, 0.5, 0.1636], ["Ga", 0.0, 0.8333, 0.1636], ["Ga", 1.0, 0.3333, 0.1636], ["N", 0.0, 0.5, 0.1771], ["N", 0.1667, 0.8333, 0.1771], ["N", 0.0, 0.0, 0.1771], ["N", 0.1667, 0.3333, 0.1771], ["N", 0.3333, 0.6667, 0.1771], ["N", 0.3333, 0.1667, 0.1771], ["N", 0.5, 0.5, 0.1771], ["N", 0.6667, 0.8333, 0.1771], ["N", 0.5, 0.0, 0.1771], ["N", 0.6667, 0.3333, 0.1771], ["N", 0.8333, 0.6667, 0.1771], ["N", 0.8333, 0.1667, 0.1771], ["Ga", 0.0, 0.5, 0.2182], ["Ga", 0.1667, 0.8333, 0.2182], ["Ga", 0.0, 0.0, 0.2182], ["Ga", 0.1667, 0.3333, 0.2182], ["Ga", 0.3333, 0.6667, 0.2182], ["Ga", 0.3333, 0.1667, 0.2182], ["Ga", 0.5, 0.5, 0.2182], ["Ga", 0.6667, 0.8333, 0.2182], ["Ga", 0.5, 0.0, 0.2182], ["Ga", 0.6667, 0.3333, 0.2182], ["Ga", 0.8333, 0.6667, 0.2182], ["Ga", 0.8333, 0.1667, 0.2182], ["N", 0.1667, 0.6667, 0.2316], ["N", 0.3333, 1.0, 0.2316], ["N", 0.1667, 0.1667, 0.2316], ["N", 0.3333, 0.5, 0.2316], ["N", 0.5, 0.8333, 0.2316], ["N", 0.5, 0.3333, 0.2316], ["N", 0.6667, 0.6667, 0.2316], ["N", 0.8333, 1.0, 0.2316], ["N", 0.6667, 0.1667, 0.2316], ["N", 0.8333, 0.5, 0.2316], ["N", 0.0, 0.8333, 0.2316], ["N", 1.0, 0.3333, 0.2316], ["H", 0.3333, 1.0, 0.2531], ["H", 0.1667, 0.1667, 0.2531], ["H", 0.3333, 0.5, 0.2531], ["H", 0.5, 0.8333, 0.2531], ["H", 0.6667, 0.6667, 0.2531], ["H", 0.6667, 0.1667, 0.2531], ["H", 0.8333, 0.5, 0.2531], ["H", 0.0, 0.8333, 0.2531], ["H", 1.0, 0.3333, 0.2531], ["Sn", 0.23, 0.6062, 0.8292], ["O", 0.4198, 0.611, 0.7655], ["O", 0.3506, 0.7248, 0.6297], ["Si", 0.4409, 0.4898, 0.8322], ["O", 0.1404, 0.6234, 0.669], ["O", 0.6175, 0.2825, 0.6827], ["O", 0.8429, 0.8746, 0.7987], ["O", 0.3282, 0.1721, 0.6249], ["O", 0.888, 0.5206, 0.8747], ["Sn", 0.1736, 0.2823, 0.754], ["O", 0.6028, 0.6329, 0.9248], ["O", 0.0308, 0.5376, 0.8286], ["Sn", 0.6003, 0.3393, 0.8047], ["Sn", 0.8006, 0.4513, 0.7036], ["Sn", 0.6858, 0.1961, 0.6534], ["Si", 0.9313, 0.5611, 0.8063], ["O", 0.2017, 0.4936, 0.9159], ["O", 0.6537, 0.3309, 0.6281], ["O", 0.8085, 0.3252, 0.7319], ["Si", 0.881, 0.3723, 0.8786], ["Si", 0.4865, 0.5213, 0.7508], ["O", 0.5922, 0.1787, 0.9251], ["Sn", 0.5394, 0.869, 0.6543], ["O", 0.2177, 0.2002, 0.9454], ["O", 0.7692, 0.2586, 0.8576], ["O", 0.9377, 0.862, 0.7283], ["O", 0.5024, 0.5549, 0.717], ["O", 0.3483, 0.7311, 0.8582], ["O", 0.347, 0.8774, 0.6693], ["O", 0.8481, 0.6923, 0.9078], ["O", 0.2825, 0.4623, 0.829], ["O", 0.6403, 0.8161, 0.7296], ["O", 0.905, 0.0129, 0.6792], ["Si", 0.0522, 0.1185, 0.9373], ["O", 0.6099, 0.9338, 0.8444], ["O", 0.1814, 0.2989, 0.6274], ["O", 0.452, 0.0004, 0.8717], ["O", 0.4463, 0.4375, 0.9639], ["O", 0.6742, 0.8471, 0.6284], ["Si", 0.035, 0.4639, 0.6578], ["O", 0.2639, 0.9482, 0.8335], ["O", 0.4647, 0.9714, 0.9624], ["O", 0.1636, 0.3836, 0.9651], ["O", 0.6631, 0.8722, 0.9629], ["O", 0.9769, 0.001, 0.6285], ["O", 0.005, 0.7264, 0.799], ["O", 0.6662, 0.0386, 0.6763], ["Si", 0.3943, 0.0712, 0.8501], ["O", 0.3594, 0.1807, 0.8651], ["Sn", 0.7111, 0.1226, 0.827], ["Si", 0.3833, 0.3013, 0.9449], ["O", 0.4444, 0.7401, 0.6905], ["Si", 0.6285, 0.9444, 0.7449], ["O", 0.4684, 0.4542, 0.6256], ["O", 0.0683, 0.5546, 0.9594], ["O", 0.694, 0.4502, 0.9316], ["O", 0.9506, 0.6293, 0.7184], ["O", 0.8733, 0.4049, 0.6679], ["Sn", 0.0651, 0.875, 0.8263], ["O", 0.7673, 0.3161, 0.9667], ["O", 0.9675, 0.0765, 0.9666], ["O", 0.7743, 0.4968, 0.8194], ["Sn", 0.5326, 0.7574, 0.9346], ["Sn", 0.9916, 0.1668, 0.6513], ["O", 0.3254, 0.0084, 0.9196], ["O", 0.0981, 0.7458, 0.8985], ["Si", 0.2648, 0.6014, 0.7645], ["O", 0.1811, 0.8751, 0.7158], ["O", 0.7207, 0.5573, 0.6845], ["O", 0.0267, 0.9853, 0.9186], ["Si", 0.4856, 0.8735, 0.8685], ["Sn", 0.1259, 0.8843, 0.9267], ["Si", 0.7294, 0.3248, 0.934], ["Sn", 0.3279, 0.8261, 0.7117], ["O", 0.64, 0.3607, 0.7639], ["O", 0.1513, 0.4352, 0.7677], ["O", 0.3458, 0.6566, 0.9581], ["O", 0.7944, 0.664, 0.6285], ["O", 0.1421, 0.8983, 0.9669], ["O", 0.8133, 0.6816, 0.9617], ["O", 0.1025, 0.2026, 0.7174], ["Si", 0.7353, 0.6139, 0.9326], ["O", 0.3802, 0.3301, 0.6698], ["O", 0.0148, 0.2172, 0.9183], ["O", 0.6349, 0.598, 0.7673], ["O", 0.4717, 0.4554, 0.8639], ["O", 0.6609, 0.7512, 0.6764], ["O", 0.9877, 0.8098, 0.6765], ["Si", 0.4502, 0.0764, 0.9415], ["O", 0.5429, 0.0254, 0.6277], ["O", 0.0691, 0.3481, 0.6705], ["O", 0.22, 0.3031, 0.8833], ["O", 0.432, 0.3257, 0.9127], ["Si", 0.9487, 0.0429, 0.8013], ["O", 0.9483, 0.7746, 0.8579], ["Sn", 0.842, 0.8213, 0.655], ["O", 0.5258, 0.1565, 0.827], ["Si", 0.013, 0.7921, 0.7096], ["O", 0.4981, 0.9563, 0.7332], ["O", 0.1549, 0.8021, 0.627], ["O", 0.5517, 0.6514, 0.825], ["Si", 0.2356, 0.7554, 0.6481], ["O", 0.2666, 0.6896, 0.7915], ["O", 0.3758, 0.3562, 0.7538], ["Si", 0.3275, 0.3056, 0.6378], ["Sn", 0.9243, 0.0288, 0.7223], ["O", 0.5292, 0.8437, 0.8994], ["O", 0.4268, 0.192, 0.9619], ["O", 0.9173, 0.4792, 0.777], ["Si", 0.7797, 0.3438, 0.7644], ["O", 0.6126, 0.9053, 0.7785], ["O", 0.4494, 0.3772, 0.8115], ["O", 0.7217, 0.2268, 0.7907], ["O", 0.0787, 0.0545, 0.8195], ["Si", 0.5645, 0.7096, 0.7038], ["Si", 0.1166, 0.3468, 0.8981], ["Si", 0.9438, 0.6792, 0.8837], ["O", 0.0169, 0.1064, 0.7698], ["Si", 0.1863, 0.5188, 0.949], ["O", 0.2466, 0.6571, 0.7349], ["Si", 0.3711, 0.3147, 0.8814], ["Sn", 0.6428, 0.7506, 0.7908], ["O", 0.8452, 0.187, 0.6285], ["Sn", 0.5862, 0.4208, 0.659], ["O", 0.0494, 0.482, 0.6243], ["O", 0.0311, 0.3782, 0.8745], ["O", 0.8463, 0.3396, 0.912], ["O", 0.7857, 0.0713, 0.7384], ["O", 0.8841, 0.1279, 0.8157]]}, "structure_after_r2scan": {"lattice_angstrom": [[9.567, 5.524, 0.0], [-9.567, 5.524, 0.0], [0.0, 0.0, 47.611]], "sites_fractional": [["Ga", 0.0032, 0.4984, 0.5889], ["Ga", 0.1658, 0.8306, 0.5894], ["Ga", 0.9993, 0.9999, 0.5892], ["Ga", 0.1665, 0.3314, 0.5877], ["Ga", 0.3337, 0.6724, 0.5903], ["Ga", 0.3331, 0.1631, 0.5871], ["Ga", 0.5011, 0.4991, 0.588], ["Ga", 0.6668, 0.8337, 0.59], ["Ga", 0.5044, 0.0037, 0.5897], ["Ga", 0.6657, 0.3355, 0.589], ["Ga", 0.8324, 0.6684, 0.5913], ["Ga", 0.8332, 0.1668, 0.5888], ["N", 0.1676, 0.6658, 0.5753], ["N", 0.3346, 0.9967, 0.576], ["N", 0.1651, 0.1643, 0.5748], ["N", 0.3329, 0.5032, 0.5771], ["N", 0.5012, 0.8349, 0.5762], ["N", 0.5006, 0.333, 0.5745], ["N", 0.6653, 0.6667, 0.5759], ["N", 0.8324, 0.0001, 0.5758], ["N", 0.6695, 0.1709, 0.5757], ["N", 0.836, 0.5023, 0.5772], ["N", 0.0, 0.8337, 0.5766], ["N", 0.0006, 0.3301, 0.5751], ["Ga", 0.1672, 0.6667, 0.5347], ["Ga", 0.3336, 0.999, 0.5349], ["Ga", 0.1659, 0.1658, 0.5343], ["Ga", 0.3333, 0.5012, 0.5351], ["Ga", 0.5004, 0.8336, 0.5352], ["Ga", 0.5005, 0.3334, 0.5341], ["Ga", 0.667, 0.6672, 0.535], ["Ga", 0.8331, 0.9999, 0.5349], ["Ga", 0.6671, 0.1673, 0.5348], ["Ga", 0.8339, 0.5009, 0.5355], ["Ga", 0.9998, 0.8332, 0.5353], ["Ga", 0.9998, 0.3327, 0.5344], ["N", 0.0, 0.5, 0.5213], ["N", 0.1667, 0.8333, 0.5213], ["N", 0.0, 0.0, 0.5213], ["N", 0.1667, 0.3333, 0.5213], ["N", 0.3333, 0.6667, 0.5213], ["N", 0.3333, 0.1667, 0.5213], ["N", 0.5, 0.5, 0.5213], ["N", 0.6667, 0.8333, 0.5213], ["N", 0.5, 0.0, 0.5213], ["N", 0.6667, 0.3333, 0.5213], ["N", 0.8333, 0.6667, 0.5213], ["N", 0.8333, 0.1667, 0.5213], ["Ga", 0.0, 0.5, 0.4802], ["Ga", 0.1667, 0.8333, 0.4802], ["Ga", 0.0, 0.0, 0.4802], ["Ga", 0.1667, 0.3333, 0.4802], ["Ga", 0.3333, 0.6667, 0.4802], ["Ga", 0.3333, 0.1667, 0.4802], ["Ga", 0.5, 0.5, 0.4802], ["Ga", 0.6667, 0.8333, 0.4802], ["Ga", 0.5, 0.0, 0.4802], ["Ga", 0.6667, 0.3333, 0.4802], ["Ga", 0.8333, 0.6667, 0.4802], ["Ga", 0.8333, 0.1667, 0.4802], ["N", 0.1667, 0.6667, 0.4668], ["N", 0.3333, 1.0, 0.4668], ["N", 0.1667, 0.1667, 0.4668], ["N", 0.3333, 0.5, 0.4668], ["N", 0.5, 0.8333, 0.4668], ["N", 0.5, 0.3333, 0.4668], ["N", 0.6667, 0.6667, 0.4668], ["N", 0.8333, 1.0, 0.4668], ["N", 0.6667, 0.1667, 0.4668], ["N", 0.8333, 0.5, 0.4668], ["N", 0.0, 0.8333, 0.4668], ["N", 1.0, 0.3333, 0.4668], ["Ga", 0.1667, 0.6667, 0.4257], ["Ga", 0.3333, 1.0, 0.4257], ["Ga", 0.1667, 0.1667, 0.4257], ["Ga", 0.3333, 0.5, 0.4257], ["Ga", 0.5, 0.8333, 0.4257], ["Ga", 0.5, 0.3333, 0.4257], ["Ga", 0.6667, 0.6667, 0.4257], ["Ga", 0.8333, 1.0, 0.4257], ["Ga", 0.6667, 0.1667, 0.4257], ["Ga", 0.8333, 0.5, 0.4257], ["Ga", 0.0, 0.8333, 0.4257], ["Ga", 1.0, 0.3333, 0.4257], ["N", 0.0, 0.5, 0.4122], ["N", 0.1667, 0.8333, 0.4122], ["N", 0.0, 0.0, 0.4122], ["N", 0.1667, 0.3333, 0.4122], ["N", 0.3333, 0.6667, 0.4122], ["N", 0.3333, 0.1667, 0.4122], ["N", 0.5, 0.5, 0.4122], ["N", 0.6667, 0.8333, 0.4122], ["N", 0.5, 0.0, 0.4122], ["N", 0.6667, 0.3333, 0.4122], ["N", 0.8333, 0.6667, 0.4122], ["N", 0.8333, 0.1667, 0.4122], ["Ga", 0.0, 0.5, 0.3711], ["Ga", 0.1667, 0.8333, 0.3711], ["Ga", 0.0, 0.0, 0.3711], ["Ga", 0.1667, 0.3333, 0.3711], ["Ga", 0.3333, 0.6667, 0.3711], ["Ga", 0.3333, 0.1667, 0.3711], ["Ga", 0.5, 0.5, 0.3711], ["Ga", 0.6667, 0.8333, 0.3711], ["Ga", 0.5, 0.0, 0.3711], ["Ga", 0.6667, 0.3333, 0.3711], ["Ga", 0.8333, 0.6667, 0.3711], ["Ga", 0.8333, 0.1667, 0.3711], ["N", 0.1667, 0.6667, 0.3577], ["N", 0.3333, 1.0, 0.3577], ["N", 0.1667, 0.1667, 0.3577], ["N", 0.3333, 0.5, 0.3577], ["N", 0.5, 0.8333, 0.3577], ["N", 0.5, 0.3333, 0.3577], ["N", 0.6667, 0.6667, 0.3577], ["N", 0.8333, 1.0, 0.3577], ["N", 0.6667, 0.1667, 0.3577], ["N", 0.8333, 0.5, 0.3577], ["N", 0.0, 0.8333, 0.3577], ["N", 1.0, 0.3333, 0.3577], ["H", 0.3333, 1.0, 0.3362], ["H", 0.1667, 0.1667, 0.3362], ["H", 0.3333, 0.5, 0.3362], ["H", 0.5, 0.8333, 0.3362], ["H", 0.6667, 0.6667, 0.3362], ["H", 0.6667, 0.1667, 0.3362], ["H", 0.8333, 0.5, 0.3362], ["H", 0.0, 0.8333, 0.3362], ["H", 1.0, 0.3333, 0.3362], ["Ga", 0.002, 0.5036, 0.9969], ["Ga", 0.1616, 0.8369, 0.0011], ["Ga", 0.0002, 0.004, 0.9986], ["Ga", 0.1668, 0.3361, 0.0007], ["Ga", 0.335, 0.6678, 0.0007], ["Ga", 0.3414, 0.1648, 0.0011], ["Ga", 0.4937, 0.4912, 0.0006], ["Ga", 0.6658, 0.835, 0.9998], ["Ga", 0.4971, 0.9943, 0.0001], ["Ga", 0.6789, 0.3316, 0.9997], ["Ga", 0.8298, 0.6698, 0.998], ["Ga", 0.8351, 0.1624, 0.0024], ["N", 0.1685, 0.6709, 0.0128], ["N", 0.3344, 0.999, 0.0145], ["N", 0.1739, 0.17, 0.0122], ["N", 0.3336, 0.502, 0.0145], ["N", 0.498, 0.8312, 0.0139], ["N", 0.5097, 0.3319, 0.0135], ["N", 0.6601, 0.6633, 0.0121], ["N", 0.8315, 0.9967, 0.0148], ["N", 0.6655, 0.1591, 0.0136], ["N", 0.8385, 0.5066, 0.0121], ["N", 0.9915, 0.8342, 0.0139], ["N", 0.9961, 0.3341, 0.0132], ["Ga", 0.1669, 0.6672, 0.054], ["Ga", 0.3336, 0.9998, 0.0549], ["Ga", 0.1674, 0.1667, 0.0539], ["Ga", 0.3337, 0.5008, 0.0549], ["Ga", 0.4997, 0.833, 0.0546], ["Ga", 0.5019, 0.3334, 0.0545], ["Ga", 0.6662, 0.6664, 0.0537], ["Ga", 0.833, 0.9991, 0.055], ["Ga", 0.666, 0.1654, 0.0546], ["Ga", 0.8349, 0.502, 0.0535], ["Ga", 0.9979, 0.8333, 0.0543], ["Ga", 0.9994, 0.3343, 0.0544], ["N", 0.0, 0.5, 0.068], ["N", 0.1667, 0.8333, 0.068], ["N", 0.0, 0.0, 0.068], ["N", 0.1667, 0.3333, 0.068], ["N", 0.3333, 0.6667, 0.068], ["N", 0.3333, 0.1667, 0.068], ["N", 0.5, 0.5, 0.068], ["N", 0.6667, 0.8333, 0.068], ["N", 0.5, 0.0, 0.068], ["N", 0.6667, 0.3333, 0.068], ["N", 0.8333, 0.6667, 0.068], ["N", 0.8333, 0.1667, 0.068], ["Ga", 0.0, 0.5, 0.1091], ["Ga", 0.1667, 0.8333, 0.1091], ["Ga", 0.0, 0.0, 0.1091], ["Ga", 0.1667, 0.3333, 0.1091], ["Ga", 0.3333, 0.6667, 0.1091], ["Ga", 0.3333, 0.1667, 0.1091], ["Ga", 0.5, 0.5, 0.1091], ["Ga", 0.6667, 0.8333, 0.1091], ["Ga", 0.5, 0.0, 0.1091], ["Ga", 0.6667, 0.3333, 0.1091], ["Ga", 0.8333, 0.6667, 0.1091], ["Ga", 0.8333, 0.1667, 0.1091], ["N", 0.1667, 0.6667, 0.1225], ["N", 0.3333, 1.0, 0.1225], ["N", 0.1667, 0.1667, 0.1225], ["N", 0.3333, 0.5, 0.1225], ["N", 0.5, 0.8333, 0.1225], ["N", 0.5, 0.3333, 0.1225], ["N", 0.6667, 0.6667, 0.1225], ["N", 0.8333, 1.0, 0.1225], ["N", 0.6667, 0.1667, 0.1225], ["N", 0.8333, 0.5, 0.1225], ["N", 0.0, 0.8333, 0.1225], ["N", 1.0, 0.3333, 0.1225], ["Ga", 0.1667, 0.6667, 0.1636], ["Ga", 0.3333, 1.0, 0.1636], ["Ga", 0.1667, 0.1667, 0.1636], ["Ga", 0.3333, 0.5, 0.1636], ["Ga", 0.5, 0.8333, 0.1636], ["Ga", 0.5, 0.3333, 0.1636], ["Ga", 0.6667, 0.6667, 0.1636], ["Ga", 0.8333, 1.0, 0.1636], ["Ga", 0.6667, 0.1667, 0.1636], ["Ga", 0.8333, 0.5, 0.1636], ["Ga", 0.0, 0.8333, 0.1636], ["Ga", 1.0, 0.3333, 0.1636], ["N", 0.0, 0.5, 0.1771], ["N", 0.1667, 0.8333, 0.1771], ["N", 0.0, 0.0, 0.1771], ["N", 0.1667, 0.3333, 0.1771], ["N", 0.3333, 0.6667, 0.1771], ["N", 0.3333, 0.1667, 0.1771], ["N", 0.5, 0.5, 0.1771], ["N", 0.6667, 0.8333, 0.1771], ["N", 0.5, 0.0, 0.1771], ["N", 0.6667, 0.3333, 0.1771], ["N", 0.8333, 0.6667, 0.1771], ["N", 0.8333, 0.1667, 0.1771], ["Ga", 0.0, 0.5, 0.2182], ["Ga", 0.1667, 0.8333, 0.2182], ["Ga", 0.0, 0.0, 0.2182], ["Ga", 0.1667, 0.3333, 0.2182], ["Ga", 0.3333, 0.6667, 0.2182], ["Ga", 0.3333, 0.1667, 0.2182], ["Ga", 0.5, 0.5, 0.2182], ["Ga", 0.6667, 0.8333, 0.2182], ["Ga", 0.5, 0.0, 0.2182], ["Ga", 0.6667, 0.3333, 0.2182], ["Ga", 0.8333, 0.6667, 0.2182], ["Ga", 0.8333, 0.1667, 0.2182], ["N", 0.1667, 0.6667, 0.2316], ["N", 0.3333, 1.0, 0.2316], ["N", 0.1667, 0.1667, 0.2316], ["N", 0.3333, 0.5, 0.2316], ["N", 0.5, 0.8333, 0.2316], ["N", 0.5, 0.3333, 0.2316], ["N", 0.6667, 0.6667, 0.2316], ["N", 0.8333, 1.0, 0.2316], ["N", 0.6667, 0.1667, 0.2316], ["N", 0.8333, 0.5, 0.2316], ["N", 0.0, 0.8333, 0.2316], ["N", 1.0, 0.3333, 0.2316], ["H", 0.3333, 1.0, 0.2531], ["H", 0.1667, 0.1667, 0.2531], ["H", 0.3333, 0.5, 0.2531], ["H", 0.5, 0.8333, 0.2531], ["H", 0.6667, 0.6667, 0.2531], ["H", 0.6667, 0.1667, 0.2531], ["H", 0.8333, 0.5, 0.2531], ["H", 0.0, 0.8333, 0.2531], ["H", 1.0, 0.3333, 0.2531], ["Sn", 0.2267, 0.6201, 0.8287], ["O", 0.4191, 0.6129, 0.7659], ["O", 0.3501, 0.7215, 0.6298], ["Si", 0.4362, 0.5028, 0.8333], ["O", 0.1411, 0.6221, 0.6693], ["O", 0.6143, 0.2725, 0.6828], ["O", 0.841, 0.8771, 0.7986], ["O", 0.3297, 0.1715, 0.6251], ["O", 0.8842, 0.5264, 0.8733], ["Sn", 0.1696, 0.2843, 0.755], ["O", 0.5906, 0.6374, 0.928], ["O", 0.0264, 0.5413, 0.8276], ["Sn", 0.592, 0.357, 0.805], ["Sn", 0.8001, 0.448, 0.7037], ["Sn", 0.6865, 0.1923, 0.6531], ["Si", 0.9259, 0.5652, 0.8057], ["O", 0.1944, 0.4956, 0.916], ["O", 0.6542, 0.3282, 0.6282], ["O", 0.8016, 0.3222, 0.7324], ["Si", 0.8748, 0.3777, 0.8782], ["Si", 0.4837, 0.5206, 0.7513], ["O", 0.5846, 0.1831, 0.9244], ["Sn", 0.539, 0.8665, 0.654], ["O", 0.2105, 0.2004, 0.9438], ["O", 0.7639, 0.2628, 0.8573], ["O", 0.9424, 0.8632, 0.7289], ["O", 0.5039, 0.5539, 0.7177], ["O", 0.3385, 0.7455, 0.8583], ["O", 0.348, 0.8748, 0.6692], ["O", 0.816, 0.6846, 0.9039], ["O", 0.2792, 0.4774, 0.8306], ["O", 0.6385, 0.8117, 0.7307], ["O", 0.9106, 0.015, 0.6792], ["Si", 0.0442, 0.1206, 0.937], ["O", 0.6022, 0.942, 0.8438], ["O", 0.181, 0.2967, 0.6274], ["O", 0.4517, 0.0161, 0.8711], ["O", 0.4363, 0.4326, 0.9644], ["O", 0.6717, 0.8404, 0.6288], ["Si", 0.0358, 0.4626, 0.658], ["O", 0.2697, 0.96, 0.8313], ["O", 0.4631, 0.9744, 0.9618], ["O", 0.1618, 0.3871, 0.9651], ["O", 0.6612, 0.8814, 0.9631], ["O", 0.9775, 0.0006, 0.6284], ["O", 0.002, 0.7312, 0.7988], ["O", 0.6689, 0.0353, 0.6758], ["Si", 0.3962, 0.085, 0.8485], ["O", 0.3566, 0.1912, 0.8636], ["Sn", 0.7111, 0.1293, 0.8263], ["Si", 0.376, 0.301, 0.9444], ["O", 0.45, 0.7392, 0.69], ["Si", 0.63, 0.945, 0.7444], ["O", 0.4687, 0.4525, 0.6263], ["O", 0.0634, 0.5561, 0.96], ["O", 0.6848, 0.4545, 0.9333], ["O", 0.9483, 0.6271, 0.7184], ["O", 0.8742, 0.401, 0.6686], ["Sn", 0.0689, 0.8799, 0.8262], ["O", 0.7594, 0.315, 0.9662], ["O", 0.9649, 0.0822, 0.9669], ["O", 0.7702, 0.505, 0.8196], ["Sn", 0.5274, 0.7706, 0.9349], ["Sn", 0.9925, 0.1665, 0.651], ["O", 0.3175, 0.0029, 0.9191], ["O", 0.0714, 0.7294, 0.9047], ["Si", 0.2646, 0.6042, 0.7643], ["O", 0.182, 0.871, 0.7162], ["O", 0.715, 0.5477, 0.6847], ["O", 0.0155, 0.9835, 0.9191], ["Si", 0.4805, 0.8857, 0.8681], ["Sn", 0.1191, 0.8886, 0.9285], ["Si", 0.7212, 0.3291, 0.9339], ["Sn", 0.3297, 0.8248, 0.7112], ["O", 0.628, 0.3453, 0.7655], ["O", 0.1495, 0.4391, 0.7682], ["O", 0.3408, 0.661, 0.9582], ["O", 0.8017, 0.6665, 0.6286], ["O", 0.1469, 0.9127, 0.9683], ["O", 0.8217, 0.6928, 0.9599], ["O", 0.1036, 0.2035, 0.7183], ["Si", 0.7264, 0.6189, 0.9322], ["O", 0.3753, 0.3239, 0.6702], ["O", 0.0065, 0.2189, 0.9179], ["O", 0.6296, 0.5918, 0.7691], ["O", 0.4673, 0.4659, 0.8647], ["O", 0.6716, 0.752, 0.6778], ["O", 0.9897, 0.8096, 0.6768], ["Si", 0.444, 0.0771, 0.9408], ["O", 0.543, 0.0228, 0.6277], ["O", 0.0711, 0.3472, 0.6705], ["O", 0.2141, 0.3072, 0.8834], ["O", 0.4269, 0.328, 0.9122], ["Si", 0.9463, 0.0451, 0.8025], ["O", 0.9691, 0.7918, 0.86], ["Sn", 0.846, 0.8222, 0.6548], ["O", 0.5283, 0.173, 0.8257], ["Si", 0.0143, 0.7906, 0.7098], ["O", 0.4991, 0.9553, 0.7324], ["O", 0.1565, 0.8015, 0.6271], ["O", 0.5516, 0.662, 0.8255], ["Si", 0.2358, 0.7527, 0.6479], ["O", 0.2669, 0.6969, 0.7906], ["O", 0.3716, 0.3559, 0.7549], ["Si", 0.3268, 0.3039, 0.638], ["Sn", 0.9266, 0.0279, 0.7222], ["O", 0.522, 0.8528, 0.8991], ["O", 0.4176, 0.19, 0.9612], ["O", 0.9052, 0.4801, 0.7768], ["Si", 0.7726, 0.3359, 0.7651], ["O", 0.6135, 0.9084, 0.7781], ["O", 0.4387, 0.3878, 0.8122], ["O", 0.7354, 0.214, 0.7882], ["O", 0.0784, 0.0564, 0.8198], ["Si", 0.5688, 0.7085, 0.704], ["Si", 0.1093, 0.3498, 0.898], ["Si", 0.9337, 0.6802, 0.8848], ["O", 0.0128, 0.1119, 0.7712], ["Si", 0.1816, 0.5218, 0.9491], ["O", 0.2483, 0.6552, 0.734], ["Si", 0.3661, 0.3214, 0.8811], ["Sn", 0.6415, 0.7536, 0.7905], ["O", 0.8455, 0.1852, 0.6285], ["Sn", 0.5802, 0.4089, 0.6597], ["O", 0.0488, 0.4813, 0.6246], ["O", 0.0243, 0.3824, 0.8746], ["O", 0.8384, 0.3479, 0.9116], ["O", 0.7861, 0.07, 0.7367], ["O", 0.8831, 0.1242, 0.8196]]}, "definitions": "The barrier for holes is the channel's valence edge less the insulator's, and that for electrons is the insulator's conduction edge less the channel's. By our own rule, the glass's valence edge passes over one filled level for every 20 anions, which in oxides usually puts it 0.2 to 0.7 eV under the highest, and with nitrogen can put it further. Its conduction edge passes over up to as many empty levels that are spread over fewer than ten atoms.", "run_times": ["r²SCAN and HSE06 on the channel's crystal (4 atoms): 11 s on 16 vCPUs (Intel Xeon).", "melt, quench and vibrations of the glass with PET-MAD, 6 runs (114 atoms): 1,793 to 2,736 s each on 4 vCPUs (AMD EPYC).", "r²SCAN relaxation of the glass in the DFT code, 6 runs (114 atoms): 236 to 503 s each on 16 vCPUs (AMD EPYC).", "levels of the glass in the DFT code, once with HSE06 and twice with dielectric-dependent PBE0, 6 runs (114 atoms): 287 to 449 s each on 16 vCPUs (AMD EPYC).", "melt and quench of the insulator on the channel with PET-MAD, 10 runs (297 atoms): 664 to 1,768 s each on 16 vCPUs (AMD EPYC, Intel Xeon).", "r²SCAN relaxation of the stack in the DFT code, 10 runs (387 atoms): 360 to 1,059 s each on 16 vCPUs (AMD EPYC, Intel Xeon)."]}